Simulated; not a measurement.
{"formula": "Tl2InGaCl6", "space_group": "R-3", "property": "effective masses", "method": {"name": "r²SCAN+rVV10 without spin–orbit coupling or phonons, as the bare bands' conductivity masses, averaged over each edge's carriers at 300 K", "program": "The DFT code and BoltzTraP2 26.3.1", "known_error": "In our tests against HSE06 with spin–orbit coupling, r²SCAN's mean masses were 8% off for the electrons of 12 semiconductors and 13% off for the holes of nine, which were mostly too light."}, "notes": ["A carrier's mass is the harmonic mean over directions.", "The distance to the next band is the least at one k-point, among the states within 0.1 eV of the edge.", "Coordinates of k are in the reciprocal axes of the conventional cell.", "The remaining notes are on the crystal's structure and ground state.", "Without spin–orbit coupling, the gap in r²SCAN+rVV10 of a halide of Tl or Pb is typically about 10% too narrow."], "values": {"electron_mass_mₑ": 0.53, "electron_masses_by_direction_mₑ": {"in the ab plane": 0.46, "along c": 0.71}, "electron_density_of_states_mass_mₑ": 1.2, "effective_density_of_conduction_states_at_300_K_per_cm3": 3.1e+19, "conduction_bottom_at": "zone-boundary point k = (0.5, 0, 0.5)", "distance_to_the_next_conduction_band_eV": 1.37, "hole_mass_mₑ": 1.3, "hole_masses_by_direction_mₑ": {"in the ab plane": 1.2, "along c": 1.8}, "hole_density_of_states_mass_mₑ": 4.2, "effective_density_of_valence_states_at_300_K_per_cm3": 2.1e+20, "valence_top_at": "zone-boundary point k = (0, 0.5, 1)", "distance_to_the_next_valence_band_eV": 1.11}, "structure": {"cell": {"a": 7.676, "c": 16.687}, "sites": [["Tl", "6c", 0, 0, 0.2465], ["In", "3a", 0, 0, 0], ["Ga", "3b", 0, 0, 0.5], ["Cl", "18f", 0.0384, 0.4356, 0.7536]], "relaxed_in": "r²SCAN+rVV10", "starting_structure": "a calculated one from the Alexandria database"}, "ground_state": {"method": "r²SCAN+rVV10", "program": "dft", "energy_above_hull_meV_per_atom": 68, "magnetic_order": "none"}, "notes_on_the_results": {"notes": ["The remaining notes are on the crystal's structure and ground state.", "The crystal's relaxation began in space group R3 with 10 atoms in the primitive cell, and ended within 0.03 Å of the higher symmetry of space group R-3."]}, "run_times": {"this_property": ["r²SCAN+rVV10 single point with band energies (10 atoms, 50 k-points, bands at 40 k-points): 15 s on 4 vCPUs (Intel Xeon).", "r²SCAN+rVV10 single point with band energies, 5 runs (10 atoms, 50 k-points): from 12 s (bands at 130 k-points) to 28 s (bands at 320 k-points) on 16 vCPUs (Intel Xeon), summing to 1.7 min.", "BoltzTraP2, band interpolation and Boltzmann transport (10 atoms, 2 bands, 642 irreducible k-points): 18 s on 4 vCPUs (AMD EPYC).", "Together these used 29 vCPU-minutes."]}}